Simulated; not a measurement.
{"material": "amorphous La₄₉Ti₂₃Zr₁₆Sc₁₂ oxide", "nominal_atomic_percent": {"La": 18.18, "O": 62.89, "Sc": 4.45, "Ti": 8.53, "Zr": 5.94}, "how_its_cells_were_made": "The learned potential PET-MAD-S 1.6 cooled 6 melts of about 100 atoms (starting temperature 3500 to 4000 K) at 77 to 88 K/ps, with its pressure corrected to DFT's, to 45% of their starting temperature, and then to 300 K in a few ps. VASP, in r²SCAN+rVV10 without spin, then relaxed each glass's atoms and volume at 0 K. Springs kept the hot anions from pairing. So fast a quench leaves more disorder than a real glass has, and the composition may really crystallise or unmix.", "cell": "Number 1 of 6. One cell's values scatter about the glass's.", "atoms_in_the_cell": {"La": 18, "O": 63, "Sc": 4, "Ti": 9, "Zr": 6}, "structure": {"method": "A learned potential's quench, last relaxed in r²SCAN+rVV10 by our DFT code.", "cubic_cell_side_angstrom": 11.193, "positions_angstrom": {"La": [[3.63, 10.13, 3.19], [8.34, 3.1, 10.52], [5.42, 6.24, 3.9], [7.43, 9.87, 3.54], [1.12, 6.76, 8.21], [6.86, 2.16, 4.31], [0.66, 2.67, 8.45], [0.3, 8.35, 1.06], [2.0, 10.38, 6.83], [4.95, 3.37, 1.32], [1.98, 0.94, 0.47], [5.23, 1.46, 8.95], [3.63, 9.0, 10.35], [8.53, 7.0, 6.27], [1.71, 7.17, 4.4], [8.86, 0.63, 7.17], [8.54, 5.48, 2.35], [0.56, 4.58, 0.36]], "O": [[3.88, 5.09, 2.49], [1.84, 9.48, 4.64], [7.49, 7.32, 10.74], [7.6, 5.31, 8.94], [6.49, 4.19, 3.12], [7.04, 7.41, 2.57], [1.61, 4.73, 9.4], [10.57, 2.43, 6.35], [4.78, 0.61, 4.73], [0.35, 1.1, 2.52], [9.51, 5.55, 4.47], [1.36, 5.63, 2.56], [10.83, 10.26, 11.09], [3.23, 2.57, 10.06], [5.62, 2.81, 6.41], [3.51, 5.9, 7.98], [5.51, 9.64, 1.66], [11.05, 8.33, 3.34], [5.48, 7.63, 9.09], [5.06, 7.25, 0.55], [3.98, 9.04, 6.95], [8.71, 7.77, 8.39], [6.36, 5.82, 6.28], [1.44, 5.41, 6.14], [2.2, 3.1, 1.8], [3.78, 6.47, 5.49], [10.86, 7.67, 9.79], [3.31, 3.79, 4.75], [8.98, 8.87, 5.02], [7.73, 2.37, 8.39], [10.65, 10.99, 5.44], [0.26, 0.29, 8.23], [10.16, 5.27, 7.08], [5.45, 9.14, 4.52], [6.23, 1.79, 11.11], [4.06, 5.06, 10.93], [2.3, 9.84, 1.04], [5.36, 4.12, 8.93], [0.46, 3.56, 4.18], [1.74, 9.06, 8.88], [6.9, 4.69, 0.38], [8.95, 1.17, 0.67], [8.47, 9.22, 1.41], [0.15, 8.18, 6.32], [10.07, 4.62, 9.83], [6.64, 8.55, 6.88], [9.26, 1.79, 3.67], [1.96, 1.19, 5.36], [4.17, 1.02, 1.72], [8.95, 10.3, 9.09], [9.77, 3.61, 1.48], [6.74, 0.68, 2.36], [4.27, 11.12, 10.51], [6.8, 9.91, 10.75], [2.99, 3.31, 7.47], [2.14, 7.01, 0.18], [3.97, 0.48, 7.22], [7.34, 0.1, 5.51], [0.34, 2.33, 10.68], [3.44, 7.66, 2.75], [6.5, 10.82, 8.05], [9.96, 6.37, 0.73], [8.26, 3.61, 5.85]], "Sc": [[8.8, 10.55, 11.16], [3.77, 1.97, 5.82], [4.94, 7.31, 7.1], [10.98, 9.77, 9.21]], "Ti": [[3.42, 4.22, 9.31], [2.06, 4.09, 3.27], [3.48, 6.52, 1.31], [10.06, 4.23, 5.66], [9.95, 1.88, 2.01], [3.09, 4.88, 6.35], [6.78, 8.39, 0.95], [5.63, 0.26, 0.89], [10.75, 9.22, 4.92]], "Zr": [[7.17, 9.01, 8.83], [0.19, 1.53, 4.61], [5.47, 10.37, 6.25], [9.23, 6.44, 9.94], [5.94, 5.84, 10.18], [6.89, 4.06, 7.33]]}}, "density": {"method": "The volume that VASP's r²SCAN+rVV10 gave after the learned potential's quench.", "known_error": "It was 4% from the measured density (root mean square) in 45 oxide glasses and dense films.", "g_per_cm3": 5.53}, "thermal_conductivity": {"method": "Calculated by the harmonic theory of Allen and Feldman, in r²SCAN+rVV10 without spin, by our plane-wave PAW DFT code. That relaxed the cell's atoms again at its volume, to 0.003 eV/Å, and found its force constants by perturbation theory, at 500 eV and Γ. They were interpolated to 4×4×4 wavevectors, with the long-ranged forces of the Born charges. A mode's diffusivity sums its couplings to the others by the heat flux, and we gave that sum's delta function a Gaussian's standard deviation of 1 meV, which is four spacings of the lower half of the modes. The modes have Bose–Einstein statistics, and the structure is frozen at every temperature. Anharmonicity, the long free paths of sound waves, any electrons' heat and a film's interfaces are left out.", "known_error": "It usually reads low, and it failed its check on films. For about 55 bulk oxide glasses at room temperature, it gave a median 0.8 of the measured value, and 0.65 to 1.1 for eight in ten. About a quarter of those were measured as diffusivities, which we multiplied by our own heat capacities. For 19 oxide and nitride films the median was 0.8 too, but that range was 0.5 to 1.6, and it predicted the changes between one laboratory's films no better than assuming none. In–Zn and In–Ga–Zn oxides read 0.45 to 0.75, and no oxide of Hf or Zr could be checked. Other temperatures are nearly unchecked, and the cold values can be much lower still, as Si₃N₄'s was at 100 K.", "cautions": ["Some of these results are doubtful; see the notes after them."], "at_300_k_w_per_m_k": 0.852, "along_x_y_and_z_at_300_k_w_per_m_k": [0.805, 0.872, 0.878], "by_temperature_w_per_m_k": {"100 K": 0.435, "150 K": 0.598, "200 K": 0.714, "250 K": 0.795, "300 K": 0.852, "400 K": 0.92, "500 K": 0.958, "600 K": 0.98}, "notes_on_the_results": {"cautions": ["In this cell, some interpolated modes away from Γ are imaginary, and are left out."]}}, "dielectric_response": {"method": "Perturbation theory in r²SCAN+rVV10 by our DFT code, on a shifted 2×2×2 mesh, with the ions' part from the harmonic modes at Γ. One soft mode can dominate that part in a cell.", "known_error": "These weren't themselves checked against measurements. In 356 oxide cells both constants were a median 2% above those of a method in VASP, whose static constant erred by about 25% against measured oxides. That one was 1.6 to 1.8 times too high for five of nine films with much La or Zr, and only 0.4 to 0.6 of the four highest measured constants, those of Nb₂O₅, SrTa₂O₆, LaLuO₃ and a bismuth borate.", "electronic_dielectric_constant": 4.52, "static_dielectric_constant": 27.0, "mean_born_charges_e": {"La": 4.24, "O": -2.58, "Sc": 3.74, "Ti": 4.53, "Zr": 5.04}}, "run_times": ["r²SCAN+rVV10 relaxation, perturbation theory with a field and Allen–Feldman sums in our DFT code (100 atoms): 621 s on 16 vCPUs (AMD EPYC)."]}